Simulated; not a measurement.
{"formula": "NiSnS", "space_group": "Pca2_1", "property": "relaxed structure and formation energy", "method": {"name": "r²SCAN", "program": "dft", "known_error": "On compounds other than oxides and halides in our tests, it missed measured formation enthalpies by 0.06 eV per atom and volumes by 1.6% on average. Its competing phases and elements may have used any of our builds. Put on one zero, their energies agreed within 0.13 meV per atom in nine of ten, but about one magnetic run in fifty ended in another state."}, "notes": ["A learned potential took the relaxation's first steps, and DFT finished it. No distortion of lower symmetry was looked for, except any that an order of spins or orbitals brings, so the crystal may be unstable against one.", "The values with spin–orbit coupling rest on a further run, with no atom moved. All the others leave it out.", "The hull is built from a list of measured and predicted phases of these elements, in the same method. Most of those were relaxed by a learned potential and then loosely by DFT, which in a few left the potential's cell as it was.", "In our tests the cohesive energies of 22 transition metals missed by 0.4 eV per atom on average, and a compound carries its elements' errors in proportion."], "caution": "Some of these results are doubtful; see the notes after them.", "structure": {"cell": {"a": 5.903, "b": 5.883, "c": 5.884}, "sites": [["Ni", "4a", 0.0193, 0.219, 0], ["Sn", "4a", 0.1227, 0.6324, 0.1163], ["S", "4a", 0.1266, 0.1219, 0.366]], "relaxed_in": "r²SCAN", "before_relaxation": {"source": "a calculated one from the Alexandria database", "space_group": "Pca2_1", "cell": {"a": 5.95, "b": 5.905, "c": 5.935}, "sites": [["Ni", "4a", 0.0229, 0.2153, 0], ["Sn", "4a", 0.1246, 0.6336, 0.117], ["S", "4a", 0.1272, 0.1214, 0.3633]]}}, "values": {"formation_energy_eV_per_atom": -0.415, "energy_above_hull_meV_per_atom": 6, "cohesive_energy_eV_per_atom": 4.04, "band_gap_eV": 0.0, "states_at_fermi_level_per_eV_per_atom": 0.1, "unenhanced_sommerfeld_coefficient_mJ_per_K2_per_mol_of_atoms": 0.23, "density_g_per_cm3": 6.81, "volume_Å3_per_atom": 17.03, "magnetic_order": "none", "formation_energy_with_spin_orbit_eV_per_atom": -0.413, "band_gap_with_spin_orbit_eV": 0.0, "states_at_fermi_level_with_spin_orbit_per_eV_per_atom": 0.1, "dimensions_of_bonding": 3, "is_polar": true, "nearest_neighbours_Å": {"Ni–S": 2.31, "Sn–S": 2.53}, "neighbours": {"Ni": "3 S (1 at 2.31 and 2 at 2.32 Å) and 3 Sn (1 at 2.56, 1 at 2.59 and 1 at 2.60 Å)", "Sn": "2 S at 2.53 and 3.23 Å and 3 Ni (1 at 2.56, 1 at 2.59 and 1 at 2.60 Å) [1 more S at 3.34 Å]", "S": "3 Ni (1 at 2.31 and 2 at 2.32 Å) and 2 Sn at 2.53 and 3.23 Å"}, "shortest_distances_of_other_pairs_Å": {"Sn–Sn": 3.3, "Ni–Ni": 3.92}, "lowest_mixture_of_other_formulas": [{"formula": "Ni3Sn2S2", "space_group": "R-3m", "share_of_atoms": 0.778, "formation_energy_eV_per_atom": -0.386, "structure_is_from": "the Materials Project"}, {"formula": "SnS", "space_group": "Pnma", "share_of_atoms": 0.222, "formation_energy_eV_per_atom": -0.488, "structure_is_from": "the Materials Project"}], "energy_above_that_mixture_meV_per_atom": -6}, "notes_on_the_results": {"notes": ["The states at the Fermi level are averaged over about 0.1 eV. Its bands overlap so little that this average may be what gives it most of them, so they and the Sommerfeld coefficient are only rough.", "Through its 3 S, Ni shares corners with 6 Ni (Ni–S–Ni 115 to 120°). That count leaves out Sn.", "The formation energy is relative to ferromagnetic fcc Ni, grey Sn and orthorhombic S₈.", "The crystal lies 6 meV per atom above another structure of this formula, one built by analogy with a form of PtSnS, in space group P2_13. That structure has a formation energy of −0.421 eV per atom and 17.0 Å³ per atom, and is listed with 12 atoms in its primitive cell. On its own mesh of k-points, that structure's gap is 0.1 eV in r²SCAN (a full calculation, which looks between those k-points, may find it up to 1 eV narrower, or closed).", "No lower state came from starting with parallel spins.", "It has no gap, as the valence and conduction bands overlap, by at least 0.18 eV.", "With spin–orbit coupling it has no gap, as the valence and conduction bands overlap by at least 0.17 eV. Without it there is none, as they overlap by at least 0.18 eV. The two overlaps come from different k-points, so a change in them needn't all be the coupling's.", "Its bands, in r²SCAN, touch or overlap only slightly, and that functional can close a real gap."]}, "run_times": {"relaxation_and_ground_state": ["The learned potential PET-OMat, first guess at the structure, which DFT may not use (12 atoms): 9 s on 4 vCPUs (AMD EPYC).", "r²SCAN single point, 5 runs (12 atoms): from 16 s (150 k-points, light settings) to 37 s (432 k-points) on 4 vCPUs (AMD EPYC), summing to 2.3 min.", "r²SCAN relaxation (12 atoms, 200 k-points, 6 steps): 13 s on 16 vCPUs (AMD EPYC).", "r²SCAN single point with band energies, 2 runs (12 atoms, 250 k-points): 20 s (bands at 189 k-points) and 38 s (bands at 620 k-points) on 16 vCPUs (AMD EPYC).", "r²SCAN single point with band energies (12 atoms, 250 k-points, bands at 25 k-points): 33 s on 4 vCPUs (AMD EPYC).", "r²SCAN single point with density of states (12 atoms, 5×5×5 k-mesh, 10×10×10 k-mesh for the density of states): 14 s on 16 vCPUs (AMD EPYC).", "r²SCAN+SOC single point with density of states (12 atoms, 5×5×5 k-mesh, 10×10×10 k-mesh for the density of states): 67 s on 16 vCPUs (AMD EPYC).", "r²SCAN+SOC single point with band energies (12 atoms, 5×5×5 k-mesh, bands at 15 k-points): 19 s on 16 vCPUs (AMD EPYC).", "Together these used 58 vCPU-minutes."]}}